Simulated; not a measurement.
{"formula": "Tl2NpGeSe4", "space_group": "P2/m", "property": "altermagnetism and spin splitting", "method": {"name": "r²SCAN+rVV10", "program": "dft", "known_error": "Its classing of a given order agreed with a second analysis for all 137 antiferromagnets in our tests, so it is as sure as the calculated order and structure."}, "notes": ["The values leave out spin–orbit coupling.", "The remaining notes are on the crystal's structure and ground state.", "A partly filled 5f shell has several states in r²SCAN, and a calculation can end in one that is up to 0.1 eV per atom above the lowest, with another gap and another ranking of the magnetic orders.", "The moments on neptunium are the spins alone, without the orbital moment, which opposes the spin and is usually as large or larger. The real moments on neptunium, and their order, may be quite different, or they may vanish.", "r²SCAN puts the filled 5f levels of neptunium too high and the empty ones too low, so the real gap may be much wider than r²SCAN's.", "r²SCAN+rVV10 can choose the wrong magnetic order, or give one to a crystal that really has none."], "structure": {"cell": {"a": 7.164, "b": 4.146, "c": 7.873, "beta": 107.09}, "sites": [["Tl", "1a", 0, 0, 0], ["Tl", "1e", 0.5, 0.5, 0], ["Np", "1f", 0, 0.5, 0.5], ["Ge", "1g", 0.5, 0, 0.5], ["Se", "2m", 0.2354, 0, 0.7037], ["Se", "2n", 0.2626, 0.5, 0.3001]], "relaxed_in": "r²SCAN+rVV10", "starting_structure": "a calculated one from the Alexandria database"}, "values": {"is_altermagnet": false, "largest_spin_moment_within_a_sphere_μB": 3.09}, "ground_state": {"method": "r²SCAN+rVV10", "program": "dft", "energy_above_hull_meV_per_atom": 44, "magnetic_order": "antiferromagnetic"}, "notes_on_the_results": {"notes": ["In the calculated order, spins are parallel out to 4.15 Å, and opposed in all of the Np–Np pairs at 7.16 Å and in none at 7.87 Å. The real crystal's pattern can be another.", "It isn't an altermagnet, since a translation takes one spin's atoms to the other's, which makes the two spins' bands the same at every k-point. None of the orders that were searched is one."]}}